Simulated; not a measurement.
{"series": "The step along [-12-10] (that of faces tilted towards (0001)) on Co(10-11)", "what_changes": "the terraces' width", "about": "These values are gathered from the members' own records, and the series may have further members that aren't given here. A pair of members is compared in the methods that have both. The methods disagree on it if two put it in opposite orders, each by more than any stated margin, and it's otherwise too close to tell if one is within that margin. Signs are counted likewise. A percentage is null where the mean size is within the margin. Agreement between methods doesn't show that they're right.", "quantities": [{"quantity": "the step's energy, in meV/Å, with its lowest ending", "methods_and_checks": ["Single points in VASP on PBEsol's structures, each stretched to the method's own bulk lattice, at 0 K and with no reconstruction. The slabs are about 18 Å thick, with 0.3 eV of smearing. The method missed our check against 13 measured step energies: r²SCAN+rVV10 was within 20% on Cu, Ag, Pt and Pb, but far off on TiN(111) and Nb(110). Its dipoles were 28% and 76% under two measured ones. For cobalt, r²SCAN+rVV10 may be unreliable. Unlike PBEsol, RPBE and the LDA, it puts the fcc crystal below the hcp one in our runs, and its energies of steps on fcc Co(100) are 53 to 71% above PBEsol's."], "members": [{"member": "5.5 Å, on (10-12)", "r²SCAN+rVV10": 93.9, "PBEsol": 104.0, "RPBE": 76.4, "LDA": 118.2}, {"member": "10.0 Å, on (20-23)", "note": "Of the first ending: The single points leave forces of up to 0.51 eV/Å in r²SCAN+rVV10, so relaxing further in that method would change the energy more than usual.", "r²SCAN+rVV10": 96.8, "PBEsol": 105.3, "RPBE": 77.7, "LDA": 118.3}, {"member": "14.5 Å, on (30-34)", "note": "Of the first ending: The single points leave forces of up to 0.50 eV/Å in r²SCAN+rVV10, so relaxing further in that method would change the energy more than usual.", "r²SCAN+rVV10": 98.6, "PBEsol": 106.8, "RPBE": 78.6, "LDA": 119.1}], "agreement": {"margin": 3.0, "all methods": {"on_each_member's_sign": {"agree": 3, "disagree": 0}, "on_each_pair's_order": {"agree": 0, "disagree": 0, "too_close_to_tell": 3}}, "PBEsol against r²SCAN+rVV10": {"on_each_member's_sign": {"agree": 3, "disagree": 0}, "on_each_pair's_order": {"agree": 0, "disagree": 0, "too_close_to_tell": 3}, "mean_difference": 8.93, "mean_absolute_difference_as_percent_of_the_mean_size": 9.3, "mean_absolute_difference_in_changes_between_members_as_percent_of_their_mean_size": 40.4}, "RPBE against r²SCAN+rVV10": {"on_each_member's_sign": {"agree": 3, "disagree": 0}, "on_each_pair's_order": {"agree": 0, "disagree": 0, "too_close_to_tell": 3}, "mean_difference": -18.9, "mean_absolute_difference_as_percent_of_the_mean_size": 19.6, "mean_absolute_difference_in_changes_between_members_as_percent_of_their_mean_size": 53.2}, "LDA against r²SCAN+rVV10": {"on_each_member's_sign": {"agree": 3, "disagree": 0}, "on_each_pair's_order": {"agree": 0, "disagree": 0, "too_close_to_tell": 3}, "mean_difference": 22.1, "mean_absolute_difference_as_percent_of_the_mean_size": 22.9, "mean_absolute_difference_in_changes_between_members_as_percent_of_their_mean_size": 80.9}}}, {"quantity": "the step's dipole, in debye for each period, with its lowest ending", "methods_and_checks": ["Single points in VASP on PBEsol's structures, each stretched to the method's own bulk lattice, at 0 K and with no reconstruction. The slabs are about 18 Å thick, with 0.3 eV of smearing. The method missed our check against 13 measured step energies: r²SCAN+rVV10 was within 20% on Cu, Ag, Pt and Pb, but far off on TiN(111) and Nb(110). Its dipoles were 28% and 76% under two measured ones. For cobalt, r²SCAN+rVV10 may be unreliable. Unlike PBEsol, RPBE and the LDA, it puts the fcc crystal below the hcp one in our runs, and its energies of steps on fcc Co(100) are 53 to 71% above PBEsol's."], "members": [{"member": "5.5 Å, on (10-12)", "r²SCAN+rVV10": 0.092, "PBEsol": 0.137, "RPBE": 0.125, "LDA": 0.131}, {"member": "10.0 Å, on (20-23)", "note": "Of the first ending: The single points leave forces of up to 0.51 eV/Å in r²SCAN+rVV10, so relaxing further in that method would change the energy more than usual.", "r²SCAN+rVV10": 0.093, "PBEsol": 0.135, "RPBE": 0.121, "LDA": 0.129}, {"member": "14.5 Å, on (30-34)", "note": "Of the first ending: The single points leave forces of up to 0.50 eV/Å in r²SCAN+rVV10, so relaxing further in that method would change the energy more than usual.", "r²SCAN+rVV10": 0.088, "PBEsol": 0.13, "LDA": 0.135}], "agreement": {"margin": 0.02, "all methods": {"on_each_member's_sign": {"agree": 3, "disagree": 0}, "on_each_pair's_order": {"agree": 0, "disagree": 0, "too_close_to_tell": 3}}, "PBEsol against r²SCAN+rVV10": {"on_each_member's_sign": {"agree": 3, "disagree": 0}, "on_each_pair's_order": {"agree": 0, "disagree": 0, "too_close_to_tell": 3}, "mean_difference": 0.043, "mean_absolute_difference_as_percent_of_the_mean_size": 47.3, "mean_absolute_difference_in_changes_between_members_as_percent_of_their_mean_size": null}, "LDA against r²SCAN+rVV10": {"on_each_member's_sign": {"agree": 3, "disagree": 0}, "on_each_pair's_order": {"agree": 0, "disagree": 0, "too_close_to_tell": 3}, "mean_difference": 0.0407, "mean_absolute_difference_as_percent_of_the_mean_size": 44.7, "mean_absolute_difference_in_changes_between_members_as_percent_of_their_mean_size": null}, "RPBE against r²SCAN+rVV10": {"on_each_member's_sign": {"agree": 2, "disagree": 0}, "on_each_pair's_order": {"agree": 0, "disagree": 0, "too_close_to_tell": 1}, "mean_difference": 0.0305, "mean_absolute_difference_as_percent_of_the_mean_size": 33.0, "mean_absolute_difference_in_changes_between_members_as_percent_of_their_mean_size": null}}}]}